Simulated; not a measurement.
{"formula": "CuNi2S3", "space_group": "Fdd2", "property": "relaxed structure and formation energy", "method": {"name": "r²SCAN", "program": "dft", "known_error": "On magnetic metals in our tests, it missed measured formation enthalpies by 0.08 eV per atom and volumes by 2% on average. Its competing phases and elements may have used any of our builds. Put on one zero, their energies agreed within 0.13 meV per atom in nine of ten, but about one magnetic run in fifty ended in another state."}, "notes": ["A learned potential took the relaxation's first steps, and DFT finished it. No distortion of lower symmetry was looked for, except any that an order of spins or orbitals brings, so the crystal may be unstable against one.", "The hull is built from a list of measured and predicted phases of these elements, in the same method. Most of those were relaxed by a learned potential and then loosely by DFT, which in a few left the potential's cell as it was.", "In our tests the cohesive energies of 22 transition metals missed by 0.4 eV per atom on average, and a compound carries its elements' errors in proportion.", "The states at the Fermi level are averaged over about 0.1 eV.", "A label such as Ni1 counts that element's sites, in the structure's order.", "The formation energy is relative to fcc Cu, ferromagnetic fcc Ni and orthorhombic S₈.", "Our list of phases has no other structure of this formula, so none was compared.", "Without a U, r²SCAN can turn an insulating sulfide or selenide with moments into a metal, as r²SCAN did GaV₄S₈ in our tests, though most such metals had no gap in HSE06 either.", "r²SCAN can give a metal moments that are too large, or that the real one lacks, and can choose the wrong order."], "values": {"formation_energy_eV_per_atom": -0.382, "energy_above_hull_meV_per_atom": 43, "cohesive_energy_eV_per_atom": 4.06, "band_gap_eV": 0.0, "states_at_fermi_level_per_eV_per_atom": 0.63, "unenhanced_sommerfeld_coefficient_mJ_per_K2_per_mol_of_atoms": 1.5, "density_g_per_cm3": 4.62, "volume_Å3_per_atom": 16.59, "magnetic_order": "ferrimagnetic", "kind_of_order_is_decided_in_this_method": true, "net_moment_μB_per_formula_unit": 0.13, "dimensions_of_bonding": 3, "is_polar": true, "nearest_neighbours_Å": {"Ni–S": 2.18, "Cu–S": 2.25}, "neighbours": {"Cu": "4 S (1 at 2.25, 2 at 2.26 and 1 at 2.27 Å) [CuS₄ tetrahedron]", "Ni1, Ni2 and Ni3": "4 S at 2.18 to 2.20 Å [NiS₄ tetrahedron, angles 104 to 114°]", "S1 and S2": "3 Ni at 2.18 to 2.20 Å and 1 Cu at 2.26 to 2.27 Å", "S3": "2 Ni at 2.18 and 2.19 Å and 2 Cu at 2.25 and 2.26 Å"}, "shortest_distances_of_other_pairs_Å": {"Ni–Ni": 3.5, "Cu–Ni": 3.56, "Cu–Cu": 3.6}, "lowest_mixture_of_other_formulas": [{"formula": "Ni3S4", "space_group": "Fd-3m", "share_of_atoms": 0.389, "formation_energy_eV_per_atom": -0.484, "structure_is_from": "the Materials Project"}, {"formula": "NiS", "space_group": "P6_3/mmc", "share_of_atoms": 0.333, "formation_energy_eV_per_atom": -0.486}, {"formula": "Cu3S2", "space_group": "P-42_1m", "share_of_atoms": 0.278, "formation_energy_eV_per_atom": -0.267, "structure_is_by_analogy": true}], "energy_above_that_mixture_meV_per_atom": 43}, "structure": {"cell": {"a": 7.291, "b": 21.389, "c": 10.209}, "sites": [["Cu", "16b", -0.002, 0.1664, 0], ["Ni", "8a", 0, 0, 0.4933], ["Ni", "8a", 0, 0, 0.9953], ["Ni", "16b", 0.003, 0.3362, 0.0013], ["S", "16b", 0.0012, 0.2531, 0.1268], ["S", "16b", 0.0041, 0.0804, 0.6244], ["S", "16b", 0.0088, 0.4197, 0.6266]], "relaxed_in": "r²SCAN", "before_relaxation": {"source": "a calculated one from the Alexandria database", "space_group": "Fdd2", "cell": {"a": 7.232, "b": 21.826, "c": 10.1}, "sites": [["Cu", "16b", 0.001, 0.1664, 0], ["Ni", "8a", 0, 0, 0.4966], ["Ni", "8a", 0, 0, 0.9958], ["Ni", "16b", 0.002, 0.3346, 0.0011], ["S", "16b", 0.0006, 0.2534, 0.1272], ["S", "16b", 0.008, 0.0821, 0.6202], ["S", "16b", 0.0086, 0.4197, 0.624]]}}, "notes_on_the_results": {"notes": ["Through its 4 S, Cu shares corners with 2 Cu (Cu–S–Cu 106°) and 10 Ni. Through its 4 S, Ni1 shares corners with 4 Cu and 8 Ni (Ni–S–Ni 107 to 115°). Through its 4 S, Ni2 shares corners with 6 Cu and 6 Ni (Ni–S–Ni 110 to 115°). Through its 4 S, Ni3 shares corners with 5 Cu and 7 Ni (Ni–S–Ni 107 to 115°).", "The relaxed crystal is itself among the listed phases, one from Alexandria."]}, "run_times": {"relaxation_and_ground_state": ["The learned potential PET-OMat, first guess at the structure, which DFT may not use (24 atoms): 10 s on 4 vCPUs (Intel Xeon).", "r²SCAN single point, with its SCF unconverged (24 atoms, 32 k-points, spin-polarised): 11 min on 4 vCPUs (Intel Xeon).", "r²SCAN single point, 3 runs (24 atoms, spin-polarised): from 2.8 min (32 k-points) to 4.5 min (96 k-points, light settings) on 16 vCPUs, summing to 10 min.", "r²SCAN single point, 3 runs (24 atoms, 96 k-points, spin-polarised, light settings): 7.6 to 8.5 min each on 32 vCPUs (Intel Xeon), summing to 24 min.", "r²SCAN relaxation, 2 runs (24 atoms, 96 k-points, spin-polarised): 47 s (7 steps) and 4.0 min (9 steps) on 16 vCPUs (AMD EPYC).", "r²SCAN single point (24 atoms, 96 k-points, light settings): 41 s on 4 vCPUs (Intel Xeon).", "r²SCAN single point, 47 runs (spin-polarised): from 22 s to 4.8 min (both of those: 24 atoms, 96 k-points, light settings) on 16 vCPUs, summing to 65 min.", "r²SCAN single point with band energies (24 atoms, 256 k-points, bands at 122 k-points, spin-polarised): 79 s on 16 vCPUs (AMD EPYC).", "Together these used 35 vCPU-hours."]}}